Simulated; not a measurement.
{"subject": "A step of wet etching: the Si–Ge bond of SiHF₂–GeH₃, attacked in water by H₂O₂, as an oxidant, with 3 further water molecules", "context": "The cluster is a free molecule that stands for one site of SiGe, with no lattice to hold it. The etchant is met in peroxide baths. Clusters and etchants are crossed systematically, so this needn't be a workable etch, and one step's rate isn't a film's etch rate.", "cluster_smiles": "F[SiH:1](F)[GeH3:2]", "etchant_smiles": "[OH:3][OH:4]", "numbered_atoms": "1 is the centre, 2 leaves it, and 3 or an atom like it attacks, and parts from 4. Protons on N, O, S and halogens are free to move, so the names are of the starting forms.", "total_charge": 0, "method": {"search": "A learned potential (OrbMol-v2), with a correction for the solvent that we fitted to DFT, searched at random for the complexes, intermediates and saddles, with protons passing directly or by way of the other molecules. It kept only paths on which the named etchant breaks the named bond, though a water may bind the centre too, and which leave the cluster's other bonds whole. So an attack by another of the molecules, on another bond or on a capping group may be faster. Most of that search ran on a quicker network that we taught to copy the potential, which then refined the lowest. All structures are closed shells, so no path by way of radicals, or of the solid's own electrons and holes, was searched.", "structures_and_vibrations": "B3LYP-D4 in PySCF, in a C-PCM continuum of water with SMD's radii (but at least 2 Å for metals), then converged the lowest candidates, followed each saddle downhill to both its ends by relaxations in short steps, and gave the vibrations, by differences of its forces. Its basis is def2-SVP on H to F, and def2-TZVP on heavier atoms without the main groups' f functions, with diffuse functions on N, chalcogens and halogens. Every structure, vibration and energy here is from DFT or beyond. ", "energies": "Final energies are single points by PySCF, in the def2-TZVPD basis with density fitting, in SMD's continuum of water at 25 °C, with SMD18's radii for Br and I and at least 2 Å for each metal. Elements past Kr have def2's scalar-relativistic core potentials, and there is no other relativity, no spin–orbit coupling and no counterpoise correction. The second continuum is C-PCM, with 1.2 times the van der Waals radii (1.32 Å for H, and at least 2.4 Å for metals) and no surface tensions. The values in a vacuum are on the same structures. There most ions with two or more negative charges don't bind their last electrons, which only the basis holds in. CCSD(T) is a composite estimate of its basis limit in a vacuum, with ωB97M-V's solvation energy added: Hartree–Fock in quadruple zeta, MP2's correlation extrapolated from triple and quadruple zeta (both by PySCF), and Psi4's DLPNO-CCSD(T) less its local MP2 in triple zeta, with its normal cut-offs, but for a tight one on pairs and looser ones on triples. The bases are jun-cc-pV(n+d)Z for H, B to F and Al to Cl, cc-pwCVnZ for the d block, and aug-cc-pwCVnZ less its highest diffuse shell for the heavier p block, with core potentials from Cu on. The d block's outer cores and the heavier p block's d shells are correlated, and other cores are frozen. On 14 small reactions of ours, the local approximation was 0.014 eV (0.6% of their mean size) from canonical CCSD(T) on average, and at most 0.04 eV (3%), and bound every complex a little too weakly.", "charges_and_bond_orders": "Charges, Wiberg's bond orders (both in intrinsic atomic orbitals) and frontier levels are ωB97M-V's in SMD. Atoms are numbered by their lines in that point's own structure, and angles are in degrees.", "free_energies": "A free energy adds to each method's energy the zero-point and thermal terms of a rigid rotor and harmonic oscillator, with Grimme's free-rotor entropy for soft modes, at 1 mol/L. Each state is the lowest arrangement that was found for it, with no symmetry number or entropy of conformers, so values are for one bond. Changes of conformer and of hydrogen bonds, the moves of protons away from an intermediate's centre or within the reactants' and products' complexes, and a metal's uptake of water are all taken to be fast.", "barriers_and_rates": "The barrier is the largest rise in free energy along the path, from the separate reactants, their complex, or any intermediate that is reached before that rise's top. B3LYP-D4, with estimated thermal terms, judges which minima off the path are so reached. But where such a minimum seemed deep enough to raise the barrier, and its way in lay within about 30 kJ/mol of that top, ωB97M-V at 25 °C settles it for all methods. Every method's barrier is along the path that is lowest by ωB97M-V, which needn't be its own lowest. Rates are Eyring's, with no tunnelling or recrossing. The continuum is that of pure water at 25 °C at every temperature, which is a rough stand-in for a hot or concentrated bath, and its own entropy is counted in the energy. Bringing molecules together costs a gas's entropy here, so a barrier from the separate reactants probably grows too fast with temperature, by roughly 15 kJ/mol in 100 K, and these rates give no reliable activation energy."}, "known_errors": "These calculations missed their check against measurements, in every method. On 31 measured rates of molecules in water, ωB97M-V's barriers are 13 kJ/mol (17%) off on average, which is over a hundredfold in rate. It orders 49 of 53 clearly different pairs of molecules' rates rightly, but its differences are about as far off as the measured ones are large. Against 19 etch rates of Si, Ge and their compounds, each taken as one site's barrier, it's 27 kJ/mol (30%) off, and orders only 16 of 21 clear pairs rightly, so it doesn't predict selectivities. Its 22 activation energies are 30 kJ/mol (51%) too low on average. No molecule tested an oxidation, fluoride's attack on Si, or any bond of Si or Ge but Si–O, and nothing tested HfO₂, ZrO₂, a low-k film or any III–V compound but AlN. For bonds of Ge, ωB97M-V rightly makes SiGe slower than Si in TMAH, but with a barrier 40 kJ/mol (46%) too high. That of Ge in H₂O₂ is 57 (83%) too high, which wrongly makes it slower than Si there, though it really etches far faster. In our oxidations by peroxides, ωB97M-V is on average 14 kJ/mol (about 12% of the barrier) above CCSD(T) at 100 highest saddles whose O–O is over 1.7 Å, by up to 49, but on average level with it at 292 shorter ones. So a barrier with a long O–O is probably too high, and its choice between two mechanisms with unlike O–O lengths is unreliable. The products' complex is the lowest oxidised form that was found, which may lie further steps beyond the last saddle. In our own tests, three new searches in place of the one, with an earlier and less thorough way of following them up, moved 102 barriers by 4 kJ/mol (6%) on average, 13 of them by over 10, and by at most 26. Converging and vibrating the structures again in a triple-zeta basis on every atom moved 21 smaller cases' barriers by 1.2 kJ/mol (1.4%) on average, and by at most 4. The forces leave out the grid's response. Adding it, on a finer grid, moved 34 structures' free energies by 0.3 kJ/mol on average (0.4% of a typical barrier), and by at most 3.", "separate_reactants": {"about": "The zero of every level is the cluster alone at 1 mol/L, and the etchant together with its waters at 1 mol/L, each in the continuum.", "cluster": {"centre": "Si2", "centre's_charge": 1.38, "centre's_neighbours": [{"atoms": "Si2–Ge4", "group": "GeH₃, which leaves", "length_ang": 2.385, "bond_order": 0.95, "charge": 0.19}, {"atoms": "Si2–F1", "group": "F", "length_ang": 1.622, "bond_order": 0.63, "charge": -0.59, "hydrogen_bonds_accepted": 0, "angle_from_the_leaving_atom": 110}, {"atoms": "Si2–F3", "group": "F", "length_ang": 1.622, "bond_order": 0.63, "charge": -0.59, "hydrogen_bonds_accepted": 0, "angle_from_the_leaving_atom": 110}, {"atoms": "Si2–H5", "group": "H", "length_ang": 1.476, "bond_order": 0.88, "charge": -0.18, "angle_from_the_leaving_atom": 119}], "highest_filled_eV": -10.286, "lowest_empty_eV": 1.073}, "etchant_with_its_waters": {"molecules": "H₂O₂ + 3 H₂O", "highest_filled_eV": -10.452}}, "mechanism": "oxidation in several steps", "lowest_path_found": [{"point": "the reactants' complex", "molecules": "GeSiH₄F₂ + H₂O₂ + 3 H₂O", "free_energy_at_25_C_kJ_per_mol": {"ωB97M-V": 26.3, "PBE0-D3(BJ)": 29.1, "r²SCAN-D4": 24.9, "LC-ωPBE-D3(BJ)": 30.6, "ωB97M-V in C-PCM": 24.3}, "energy_without_thermal_terms_by_ωB97M-V_kJ_per_mol": -25.7, "centre": "Si2", "centre's_charge": 1.34, "centre's_neighbours": [{"atoms": "Si2–Ge4", "group": "GeH₃, which leaves", "length_ang": 2.385, "bond_order": 0.95, "charge": 0.19}, {"atoms": "Si2–F1", "group": "F", "length_ang": 1.638, "bond_order": 0.59, "charge": -0.6, "hydrogen_bonds_accepted": 0, "angle_from_the_leaving_atom": 106}, {"atoms": "Si2–F3", "group": "F", "length_ang": 1.632, "bond_order": 0.6, "charge": -0.58, "hydrogen_bonds_accepted": 1, "angle_from_the_leaving_atom": 112}, {"atoms": "Si2–H10", "group": "H", "length_ang": 1.472, "bond_order": 0.88, "charge": -0.18, "angle_from_the_leaving_atom": 123}]}, {"point": "saddle 1", "what": "Between the two ends of its descents, Si2–O6 forms and H15 moves from O6 to O7.", "unstable_mode_per_cm": "448i", "that_mode_mostly_changes": ["O7–H15", "O6–H15"], "free_energy_at_25_C_kJ_per_mol": {"ωB97M-V": 32.6, "PBE0-D3(BJ)": 30.4, "r²SCAN-D4": 19.2, "LC-ωPBE-D3(BJ)": 33.5, "ωB97M-V in C-PCM": 37.7}, "energy_without_thermal_terms_by_ωB97M-V_kJ_per_mol": -16.2, "centre": "Si2", "centre's_charge": 1.33, "centre's_neighbours": [{"atoms": "Si2–Ge4", "group": "GeH₃, which leaves", "length_ang": 2.4, "bond_order": 0.9, "charge": 0.14}, {"atoms": "Si2–F1", "group": "F", "length_ang": 1.654, "bond_order": 0.58, "charge": -0.59, "hydrogen_bonds_accepted": 1, "angle_from_the_leaving_atom": 116}, {"atoms": "Si2–F3", "group": "F", "length_ang": 1.692, "bond_order": 0.51, "charge": -0.64, "hydrogen_bonds_accepted": 0, "angle_from_the_leaving_atom": 93}, {"atoms": "Si2–O6", "group": "OH(O)", "length_ang": 1.977, "bond_order": 0.36, "charge": -0.42, "hydrogen_bonds_accepted": 0, "angle_from_the_leaving_atom": 86}, {"atoms": "Si2–H10", "group": "H", "length_ang": 1.473, "bond_order": 0.87, "charge": -0.2, "angle_from_the_leaving_atom": 128}], "other_changing_bonds": [{"atoms": "O6–H15", "length_ang": 1.174, "bond_order": 0.46}, {"atoms": "O7–H15", "length_ang": 1.255, "bond_order": 0.38}]}, {"point": "intermediate 1", "what": "an adduct", "molecules": "GeSiH₅O₂F₂⁻ + H₃O⁺ + 2 H₂O", "free_energy_at_25_C_kJ_per_mol": {"ωB97M-V": 31.5, "PBE0-D3(BJ)": 29.0, "r²SCAN-D4": 18.1, "LC-ωPBE-D3(BJ)": 33.3, "ωB97M-V in C-PCM": 40.5}, "energy_without_thermal_terms_by_ωB97M-V_kJ_per_mol": -22.0, "centre": "Si2", "centre's_charge": 1.35, "centre's_neighbours": [{"atoms": "Si2–Ge4", "group": "GeH₃, which leaves", "length_ang": 2.413, "bond_order": 0.87, "charge": 0.12}, {"atoms": "Si2–F1", "group": "F", "length_ang": 1.717, "bond_order": 0.48, "charge": -0.66, "hydrogen_bonds_accepted": 0, "angle_from_the_leaving_atom": 90}, {"atoms": "Si2–F3", "group": "F", "length_ang": 1.671, "bond_order": 0.56, "charge": -0.59, "hydrogen_bonds_accepted": 1, "angle_from_the_leaving_atom": 118}, {"atoms": "Si2–O6", "group": "O(O)", "length_ang": 1.834, "bond_order": 0.48, "charge": -0.52, "hydrogen_bonds_accepted": 1, "angle_from_the_leaving_atom": 86}, {"atoms": "Si2–H10", "group": "H", "length_ang": 1.479, "bond_order": 0.86, "charge": -0.21, "angle_from_the_leaving_atom": 129}]}, {"point": "saddle 2", "what": "Between the two ends of its descents, Ge4–O6 forms, Si2–Ge4 breaks, O5–O6 breaks and H19 moves from O8 to O5.", "unstable_mode_per_cm": "339i", "that_mode_mostly_changes": ["O5–O6", "Ge4–O6"], "free_energy_at_25_C_kJ_per_mol": {"ωB97M-V": 62.1, "PBE0-D3(BJ)": 47.5, "r²SCAN-D4": 16.8, "LC-ωPBE-D3(BJ)": 78.1, "ωB97M-V in C-PCM": 67.7}, "energy_without_thermal_terms_by_ωB97M-V_kJ_per_mol": 8.5, "centre": "Si2", "centre's_charge": 1.45, "centre's_neighbours": [{"atoms": "Si2–Ge4", "group": "GeH₃, which leaves", "length_ang": 2.508, "bond_order": 0.68, "charge": 0.11}, {"atoms": "Si2–F1", "group": "F", "length_ang": 1.662, "bond_order": 0.55, "charge": -0.59, "hydrogen_bonds_accepted": 1, "angle_from_the_leaving_atom": 93}, {"atoms": "Si2–F3", "group": "F", "length_ang": 1.697, "bond_order": 0.5, "charge": -0.62, "hydrogen_bonds_accepted": 0, "angle_from_the_leaving_atom": 169}, {"atoms": "Si2–O6", "group": "O(O)", "length_ang": 1.698, "bond_order": 0.69, "charge": -0.56, "hydrogen_bonds_accepted": 0, "angle_from_the_leaving_atom": 76}, {"atoms": "Si2–H10", "group": "H", "length_ang": 1.485, "bond_order": 0.82, "charge": -0.23, "angle_from_the_leaving_atom": 95}], "other_changing_bonds": [{"atoms": "Ge4–O6", "length_ang": 2.657, "bond_order": 0.12}, {"atoms": "O5–O6", "length_ang": 1.59, "bond_order": 0.84}, {"atoms": "O5–H19", "length_ang": 1.556, "bond_order": 0.17}, {"atoms": "O8–H19", "length_ang": 1.025, "bond_order": 0.66}]}, {"point": "the products' complex", "molecules": "GeSiH₄OF₂ + 4 H₂O", "free_energy_at_25_C_kJ_per_mol": {"ωB97M-V": -451.5, "PBE0-D3(BJ)": -433.7, "r²SCAN-D4": -445.7, "LC-ωPBE-D3(BJ)": -443.6, "ωB97M-V in C-PCM": -442.1}, "energy_without_thermal_terms_by_ωB97M-V_kJ_per_mol": -509.8, "centre": "Si2", "centre's_charge": 1.79, "centre's_neighbours": [{"atoms": "Si2–Ge4", "group": "GeH₃(O), which leaves", "length_ang": 3.232, "bond_order": 0, "charge": 0.83}, {"atoms": "Si2–F1", "group": "F", "length_ang": 1.608, "bond_order": 0.63, "charge": -0.58, "hydrogen_bonds_accepted": 0}, {"atoms": "Si2–F3", "group": "F", "length_ang": 1.613, "bond_order": 0.62, "charge": -0.58, "hydrogen_bonds_accepted": 0}, {"atoms": "Si2–O6", "group": "O(Ge)", "length_ang": 1.594, "bond_order": 0.85, "charge": -0.97, "hydrogen_bonds_accepted": 1}, {"atoms": "Si2–H10", "group": "H", "length_ang": 1.458, "bond_order": 0.86, "charge": -0.19}]}], "barrier": {"at_25_C_kJ_per_mol": {"ωB97M-V": 62.1, "PBE0-D3(BJ)": 47.5, "r²SCAN-D4": 24.9, "LC-ωPBE-D3(BJ)": 78.1, "ωB97M-V in C-PCM": 67.7}, "range_over_the_methods_kJ_per_mol": 53.2, "that_range_as_percent_of_ωB97M-V's_barrier": 86, "by_ωB97M-V_it_runs": "from the separate reactants to saddle 2", "its_parts_by_ωB97M-V_kJ_per_mol": {"energy_in_a_vacuum": -23.9, "the_continuum": 32.4, "zero_point_energy": 0.4, "thermal_enthalpy": -1.5, "minus_T_times_entropy": 54.7}, "the_same_rise_by_the_structures'_B3LYP-D4_kJ_per_mol": 52.7}, "rates": [{"celsius": 25, "barrier_by_ωB97M-V_kJ_per_mol": 62.1, "log10_of_the_rate_per_second_with_1_mol_per_L_of_etchant": {"ωB97M-V": 1.9, "PBE0-D3(BJ)": 4.5, "r²SCAN-D4": 8.4, "LC-ωPBE-D3(BJ)": -0.9, "ωB97M-V in C-PCM": 0.9}, "log10_of_the_dilute_rate_constant_from_the_separate_reactants_by_ωB97M-V_L_per_mol_s": 1.9}, {"celsius": 80, "barrier_by_ωB97M-V_kJ_per_mol": 72.7, "log10_of_the_rate_per_second_with_1_mol_per_L_of_etchant": {"ωB97M-V": 2.1, "PBE0-D3(BJ)": 4.3, "r²SCAN-D4": 7.9, "LC-ωPBE-D3(BJ)": -0.3, "ωB97M-V in C-PCM": 1.3}}], "net_reaction": {"about": "That bond's reaction with the neutral reagent, between separate molecules in the continuum with no explicit water, each at 1 mol/L but for water, which is pure. The path's own products may differ from these, as by taking up water. Against eight measured equilibria, ωB97M-V's net reactions are 28 kJ/mol (109%) too favourable for the four in which HF replaces a borate's OH, and 6 (47%) off on average for the rest.", "smiles": "F[SiH](F)[GeH3] + OO >> F[SiH](F)[O][GeH3] + O", "free_energy_at_25_C_kJ_per_mol": {"ωB97M-V": -479.9, "PBE0-D3(BJ)": -459.5, "r²SCAN-D4": -471.6, "LC-ωPBE-D3(BJ)": -472.8, "CCSD(T)": -488.0, "ωB97M-V in C-PCM": -478.1}, "energy_without_thermal_terms_by_ωB97M-V_kJ_per_mol": -496.6}, "other_saddles_or_held_points": {"about": "These are the structures' own B3LYP-D4 energies, with no thermal terms, above the reactants' complex. None is on the paths above.", "list": [{"between": ["the products' complex", "an adduct"], "is_a_saddle": true, "energy_kJ_per_mol": 62.3, "changing_bonds_ang": ["Si–Ge 2.56", "Ge–O 2.54", "O–O 1.69", "O–H 1.44", "O–H 1.06"]}]}, "starts_in_the_search": 9209, "series": ["Si–GeH₃, with H or F on the centre, in which what changes is the number of F groups on the centre", "SiHF₂–GeH₃ with each etchant"], "structures_ang": {"the separate cluster": ["F -2.198 0.396 0.421", "Si -0.675 0.909 0.205", "F -0.264 1.556 1.635", "Ge 0.748 -0.937 -0.296", "H -0.744 2.029 -0.755", "H 2.191 -0.422 -0.421", "H 0.292 -1.558 -1.626", "H 0.650 -1.973 0.837"], "the reactants' complex": ["F 0.019 3.293 -1.787", "Si -0.332 1.753 -1.355", "F 0.812 1.508 -0.217", "Ge -2.530 1.816 -0.431", "O -0.743 -0.801 -0.962", "O -1.256 -1.400 0.243", "O 0.363 -0.127 2.036", "O 1.585 -2.016 -1.247", "O 2.487 -1.758 1.312", "H 0.014 0.981 -2.560", "H -3.101 3.238 -0.587", "H -3.440 0.818 -1.164", "H -2.467 1.460 1.064", "H 0.078 0.097 2.936", "H -0.741 -0.940 0.957", "H 1.514 -2.963 -1.443", "H 0.528 0.721 1.589", "H 0.122 -1.295 -1.111", "H 3.317 -1.262 1.387", "H 1.975 -1.965 -0.336", "H 1.796 -1.160 1.676"], "saddle 1": ["F 0.844 -1.088 1.372", "Si 1.260 0.512 1.429", "F 1.528 0.480 3.099", "Ge -0.548 2.081 1.611", "O 1.873 -0.218 -1.274", "O 0.931 0.582 -0.519", "O -1.193 -0.227 -1.372", "O -2.030 -1.401 0.889", "O 0.210 -2.065 -2.748", "H 2.666 0.774 1.074", "H -1.294 2.383 0.298", "H -1.572 1.539 2.633", "H -0.003 3.415 2.167", "H -2.461 -0.765 1.483", "H -0.110 0.226 -0.927", "H -0.891 -0.963 -1.968", "H -1.616 -0.667 -0.581", "H 2.318 0.459 -1.817", "H -1.142 -1.524 1.267", "H 0.268 -1.985 -3.713", "H 0.964 -1.546 -2.402"], "intermediate 1": ["F 0.237 -1.433 -3.179", "Si -0.440 -0.321 -2.060", "F 0.959 0.592 -2.106", "Ge -0.599 -2.082 -0.418", "O -1.326 2.141 -1.226", "O -1.136 0.769 -0.760", "O 0.034 -0.661 3.101", "O 2.508 1.124 0.158", "O 0.222 1.221 1.338", "H -1.455 0.149 -3.029", "H 0.803 -2.390 0.161", "H -1.528 -1.810 0.787", "H -1.097 -3.388 -1.079", "H -2.296 2.223 -1.197", "H -0.381 1.001 0.524", "H -0.490 -1.389 2.724", "H -0.457 -0.382 3.891", "H 2.979 1.971 0.116", "H 2.156 0.978 -0.743", "H 0.133 0.476 2.029", "H 1.174 1.211 0.966"], "saddle 2": ["F -1.794 -0.214 1.029", "Si -0.534 0.625 1.713", "F -1.164 2.110 1.186", "Ge 0.772 -1.465 2.181", "O 1.086 2.089 -0.112", "O 0.894 0.809 0.812", "O -2.156 0.248 -1.748", "O 0.328 0.765 -2.186", "O 1.525 -1.478 -1.786", "H -0.784 0.947 3.141", "H 1.157 -2.340 0.953", "H -0.104 -2.397 3.073", "H 2.090 -1.259 2.972", "H 0.325 2.638 0.173", "H -2.220 0.060 -0.792", "H -2.746 1.004 -1.900", "H 1.370 -1.758 -0.865", "H -0.672 0.595 -2.039", "H 0.645 1.365 -1.417", "H 1.186 -2.206 -2.332", "H 0.796 -0.138 -2.056"], "the products' complex": ["F 0.625 -2.647 -2.562", "Si 0.081 -1.407 -1.694", "F 0.954 -0.162 -2.233", "Ge 1.717 -2.045 1.019", "O 0.096 2.464 -0.946", "O 0.329 -1.641 -0.137", "O -2.442 1.428 -0.649", "O 0.677 1.670 1.627", "O -1.495 -0.046 1.499", "H -1.321 -1.174 -2.021", "H 2.355 -3.319 0.458", "H 2.640 -0.822 0.980", "H 0.998 -2.236 2.354", "H 0.564 1.863 -1.547", "H -0.076 1.030 1.684", "H -1.571 1.865 -0.823", "H -1.938 0.460 0.775", "H 1.474 1.121 1.671", "H 0.402 2.203 -0.041", "H -3.052 2.151 -0.441", "H -1.017 -0.754 1.028"]}, "run_times": ["search by a learned potential (OrbMol-v2) plus a model of solvation, 2 runs (13 to 21 atoms): 121 to 972 s each on 16 vCPUs (AMD EPYC, Intel Xeon).", "convergence of saddles, with the descents to their ends, by B3LYP-D4 in C-PCM water, in PySCF, 5 runs (21 atoms): 480 to 1,012 s each on 8 vCPUs (AMD EPYC, Intel Xeon).", "relaxation of the lowest candidates by B3LYP-D4 in C-PCM water, in PySCF, 3 runs (21 atoms): 225 to 311 s each on 8 vCPUs (Intel Xeon).", "vibrations by B3LYP-D4 in C-PCM water, in PySCF, 5 runs (21 atoms): 337 to 517 s each on 16 vCPUs (AMD EPYC).", "search by a learned potential (OrbMol-v2) plus a model of solvation, 4 runs (3 to 9 atoms): 10 to 159 s each on 4 vCPUs (AMD EPYC).", "relaxation of the lowest candidates by B3LYP-D4 in C-PCM water, in PySCF, 5 runs (3 to 13 atoms): 17 to 224 s each on 4 vCPUs (AMD EPYC, Intel Xeon).", "vibrations by B3LYP-D4 in C-PCM water, in PySCF, 5 runs (3 to 13 atoms): 7 to 184 s each on 4 vCPUs (AMD EPYC, Intel Xeon).", "def2-TZVPD single points in PySCF, in four functionals in SMD water, and in ωB97M-V also in C-PCM and a vacuum, 10 runs (3 to 21 atoms): 18 to 616 s each on 4 vCPUs (AMD EPYC, Intel Xeon)."]}